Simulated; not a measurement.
{"step": "the O vacancy + H₂ → 2 H on its cations", "site": "a vacancy of O", "place": "0.2 Å into the amorphous HfO₂ from interface 2, the first interface of SiO₂ with HfO₂", "stack": "La-doped HfO₂/SiO₂ on Si(001)", "series": ["the reactions of one O vacancy (at O176, a vacancy of O) in a stack of La-doped HfO₂/SiO₂ on Si(001), by the reagent", "the step the O vacancy + H₂ → 2 H on its cations, at the O vacancy of amorphous HfO₂ in a stack of La-doped HfO₂/SiO₂ on Si(001), by its depth at interface 2, the first interface of SiO₂ with HfO₂"], "model": "The clean cell has 287 atoms and is 10.9 × 10.9 Å in the plane. It repeats 16 Å of Si, 6 Å of amorphous SiO₂, 11 Å of amorphous HfO₂ and 6 Å of amorphous SiO₂, with no vacuum. The cell is a periodic stack of 16 Å of Si(001), at its own r²SCAN lattice in the plane, and 11 Å of amorphous HfO₂, of about 9.0 g/cm³, with 6 Å of amorphous SiO₂ between them on each side. Two La atoms (1.7×10¹⁴ cm⁻²) lie at each interface of the SiO₂ with the HfO₂, as a dipole layer. The channel's two faces have 24 Si–O and 4 Si–H bonds, and 2 Si–Si between their own atoms. The film has just enough oxygen to close every shell. The learned potentials NEP89 and PET-MAD melted the film and cooled it over about 160 ps, with restraints that kept the faces' chosen bonds, the layers and a small dipole, and kept it from crystallising. It was chosen from several such quenches for a clean gap and a weak field in the channel, in r²SCAN. r²SCAN made and undid 24 defects in it, to let it settle, and relaxed its atoms and its period. A real interface has many local structures, and this is only one model.", "method": "Plane-wave PAW DFT in our DFT code, with waves that fade out about a cutoff of 510 eV and end at 561, the one k-point (¼, ¼, ¼) and 0.01 eV of Gaussian smearing. A model of springs sketched routes for this step, with its possible partners and the sides from which they meet. PET-MAD and another learned potential followed those, and proposed 2 routes. The meta-GGA r²SCAN took a single point at each one's top, and relaxed the ends of each, with all atoms free in a fixed lattice. It ran a climbing-image nudged elastic band of five inner images on 1 of them. The screened hybrid HSE06 then relaxed that route's ends and band again. The values in the double range-separated hybrid HISS are single points on HSE06's structures. The values in r²SCAN+rVV10 and the GGA RPBE are single points on r²SCAN's structures. The periodic images of each stage's fitted dipole are removed by this study's own model of layered dielectrics. Every functional's start, top and end were solved with a search for lower electronic states. This is one step at one site of one model, and another mechanism can be lower. The energies have no vibrations, tunnelling or temperature.", "known_errors": "Against 10 measured activation energies of H₂'s reaction with dangling bonds and of the H's loss, with zero-point terms, HSE06 was 0.35 eV off on average (16% of their size). That missed our marks, but beat predicting no change between like cases. The others' mean misses were: HISS 0.36 eV (17%), r²SCAN 0.39 eV (18%). At the Si and Ge of a channel, its barriers counted from H₂ in the gas were on average 0.33 eV too low (21%), and its energies to free an H atom 0.48 eV too high (18%). Some of the measured barriers count from H₂ dissolved in the oxide, which could move that first error by 0.1 eV (6%) either way. Those are all in Si, SiGe, SiC or SiO₂, and no other material's, passivant's or step's energy was checked. In 162 cases drawn at random, a wider search from another seed found a top over 0.1 eV lower in r²SCAN for 11, by up to 1.05 eV (65% of its barrier). In 124 cases, VASP's r²SCAN barrier on the same structures differed by 0.01 eV on average (0.9%). A site alone was relaxed once from the clean stack's structure, with no search for lower forms. ", "notes": ["In HSE06 and r²SCAN the step between the relaxed ends differs from its name, as Si213–H288 also forms.", "The two paths differ in whether O166–La245 changes, so some of the functionals' spread may come from that."], "conventions": "The reaction energy is the end's less the start's. Each is this route's own local minimum, with the reactants or the products side by side, and their lowest form can lie well under it. Atoms keep their numbers in the clean stack, but for added ones and the site's own H, which follow those, and z runs across the layers. Each near atom is given in one periodic image, so a bond may cross the cell's edge. An IAO charge is an atom's charge in our DFT code's intrinsic atomic orbitals.", "bonds_in_HSE06": {"broken": ["H288–H289"], "formed": ["O166–La245", "Si206–H289", "Si213–H288", "La216–H289"]}, "barrier_eV": {"HSE06": 0.29, "HISS": 0.33, "r²SCAN": 0.26, "r²SCAN+rVV10": 0.27, "RPBE": 0.31}, "reverse_barrier_eV": {"HSE06": 0.66, "HISS": 0.77, "r²SCAN": 0.64, "r²SCAN+rVV10": 0.65, "RPBE": 0.54}, "reaction_energy_eV": {"HSE06": -0.37, "HISS": -0.45, "r²SCAN": -0.38, "r²SCAN+rVV10": -0.38, "RPBE": -0.23}, "eV over the neutral site alone and H₂ in the gas": {"start": {"HSE06": 0.69, "HISS": 0.63, "r²SCAN": 0.51, "r²SCAN+rVV10": 0.35, "RPBE": 0.95}, "top": {"HSE06": 0.98, "HISS": 0.96, "r²SCAN": 0.77, "r²SCAN+rVV10": 0.62, "RPBE": 1.26}, "end": {"HSE06": 0.31, "HISS": 0.19, "r²SCAN": 0.13, "r²SCAN+rVV10": -0.03, "RPBE": 0.72}}, "agreement_of_the_functionals": {"spread_of_the_barrier": "0.07 eV, or 24% of HSE06's barrier", "all_give_the_reaction_energy_one_sign": true}, "paths": {"HSE06": {"distance_along_it_angstrom": [0.0, 0.6, 1.17, 1.74, 2.15, 2.64, 3.2], "uncorrected_energy_eV": [0.0, 0.06, 0.29, -0.11, -0.18, -0.3, -0.37], "lengths_angstrom": {"O166–La245": [3.16, 3.03, 2.97, 2.96, 2.91, 2.84, 2.78], "Si206–H289": [2.59, 2.28, 1.82, 1.52, 1.51, 1.51, 1.5], "Si213–H288": [2.6, 2.66, 2.75, 2.56, 2.3, 1.8, 1.66], "La216–H288": [3.76, 3.63, 3.54, 3.74, 4.01, 4.37, 4.5], "La216–H289": [3.33, 3.17, 2.96, 2.79, 2.71, 2.73, 2.75], "La245–H288": [2.43, 2.35, 2.17, 2.09, 2.09, 2.17, 2.23], "H288–H289": [0.77, 0.79, 1.08, 1.81, 2.17, 2.41, 2.51]}}, "r²SCAN": {"distance_along_it_angstrom": [0.0, 0.6, 1.12, 1.58, 2.1, 2.53, 3.02], "uncorrected_energy_eV": [0.0, 0.06, 0.26, -0.06, -0.19, -0.33, -0.38], "lengths_angstrom": {"Si206–H289": [2.57, 2.24, 1.82, 1.54, 1.5, 1.5, 1.5], "Si213–H288": [2.61, 2.68, 2.75, 2.6, 2.21, 1.76, 1.65], "La216–H288": [3.75, 3.61, 3.54, 3.7, 4.07, 4.38, 4.48], "La216–H289": [3.32, 3.14, 2.95, 2.81, 2.7, 2.72, 2.74], "La245–H288": [2.44, 2.35, 2.18, 2.11, 2.13, 2.2, 2.24], "H288–H289": [0.77, 0.8, 1.09, 1.68, 2.2, 2.42, 2.5]}}}, "hydrogen's_vibrations_in_r²SCAN": {"moving_atoms_with_all_others_held": ["H288", "H289"], "harmonic_modes_per_cm": {"start": [363, 594, 678, 803, 1153, 3881], "top": ["867i", 631, 1033, 1213, 1258, 1509], "end": [856, 1008, 1041, 1319, 1516, 2072], "H₂ in the gas": [4437]}, "zero_point_energy_to_add_eV": {"barrier": {"H": -0.113, "D": -0.08}, "top_over_H₂_in_the_gas": {"H": 0.07, "D": 0.05}, "reverse_barrier": {"H": -0.134, "D": -0.095}, "reaction_energy": {"H": 0.021, "D": 0.015}}}, "rates": {"about": "Estimates as (kT/h) exp(−barrier/kT), with any zero-point term above, and with no entropy or tunnelling. They are for atoms that already lie as at that end, so the supply of a reactant isn't in them. A barrier under 0.15 eV has none, nor has a path with no top between its ends, or an end that is held or that lies over a dip. The isotope ratio is from the harmonic partition functions of the modes above. An error of 0.1 eV is a factor of 18 at 125 °C, and of 6 at 400 °C.", "forward at 125 °C": {"log10_per_second": {"HSE06": 10.7, "HISS": 10.2, "r²SCAN+rVV10": 10.9, "RPBE": 10.4}, "spread_in_decades": 0.7, "rate_over_that_with_D_for_every_moving_H": 3.5}, "forward at 400 °C": {"log10_per_second": {"HSE06": 11.8, "HISS": 11.5, "r²SCAN+rVV10": 12.0, "RPBE": 11.7}, "spread_in_decades": 0.5, "rate_over_that_with_D_for_every_moving_H": 2.4}, "reverse at 125 °C": {"log10_per_second": {"HSE06": 6.3, "HISS": 4.9, "r²SCAN": 6.5, "r²SCAN+rVV10": 6.4, "RPBE": 7.8}, "spread_in_decades": 2.9, "rate_over_that_with_D_for_every_moving_H": 3.1}, "reverse at 400 °C": {"log10_per_second": {"HSE06": 9.2, "HISS": 8.4, "r²SCAN": 9.4, "r²SCAN+rVV10": 9.3, "RPBE": 10.1}, "spread_in_decades": 1.7, "rate_over_that_with_D_for_every_moving_H": 2.0}}, "electrons_in_HSE06": {"gap of Si, eV": 1.13, "start": {"iao_charges": {"H288": 0.0, "H289": 0.06, "Si206": 1.06, "La245": 1.17, "La216": 1.15}, "localised orbitals over the valence edge of Si": [{"eV": -0.74, "spin": "both", "filling": 1.0, "largest_shares": {"Si206": 0.33, "H289": 0.1, "O147": 0.08, "O190": 0.06}}]}, "top": {"iao_charges": {"H288": -0.2, "H289": -0.01, "Si206": 1.3, "La245": 1.11, "La216": 1.2}, "localised orbitals over the valence edge of Si": [{"eV": -0.55, "spin": "both", "filling": 1.0, "largest_shares": {"H288": 0.33, "Si206": 0.15, "H289": 0.15, "La245": 0.07}}]}, "end": {"iao_charges": {"H288": -0.27, "H289": -0.19, "Si206": 1.54, "La245": 1.18, "La216": 1.24}, "localised orbitals over the valence edge of Si": [{"eV": -2.01, "spin": "both", "filling": 1.0, "largest_shares": {"H288": 0.34, "O200": 0.09, "O191": 0.08, "O207": 0.06}}]}}, "ends_in_HSE06": {"start": [{"atom": "H288", "bonds_angstrom": {"H289": 0.767}}, {"atom": "H289", "bonds_angstrom": {"H288": 0.767, "La245": 2.396}, "bond_angles_degrees": [83.2]}, {"atom": "Si206", "bonds_angstrom": {"O232": 1.62, "O147": 1.68, "O190": 1.792}, "bond_angles_degrees": [97.9, 102.0, 119.3]}, {"atom": "La245", "bonds_angstrom": {"O128": 2.284, "H289": 2.396, "O267": 2.399, "O207": 2.61, "O147": 2.65, "O186": 2.758, "O149": 2.827}}, {"atom": "La216", "bonds_angstrom": {"O211": 2.289, "O284": 2.308, "O270": 2.51, "O190": 2.581, "O237": 2.698, "O267": 2.741, "O193": 2.777, "O244": 2.952}}], "end": [{"atom": "H288", "bonds_angstrom": {"Si213": 1.656, "La245": 2.226}, "bond_angles_degrees": [111.0]}, {"atom": "H289", "bonds_angstrom": {"Si206": 1.505, "La245": 2.724, "La216": 2.752}, "bond_angles_degrees": [97.7, 104.3, 105.1]}, {"atom": "Si206", "bonds_angstrom": {"H289": 1.505, "O232": 1.571, "O147": 1.609, "O190": 1.684}, "bond_angles_degrees": [98.8, 100.8, 108.1, 112.0, 115.1, 121.5]}, {"atom": "La245", "bonds_angstrom": {"H288": 2.226, "O128": 2.298, "O267": 2.397, "O207": 2.421, "O186": 2.703, "H289": 2.724, "O147": 2.771, "O166": 2.781, "O149": 3.086}}, {"atom": "La216", "bonds_angstrom": {"O211": 2.254, "O284": 2.296, "O270": 2.494, "O190": 2.644, "O193": 2.694, "O267": 2.708, "O237": 2.716, "H289": 2.752, "O244": 2.943}}]}, "near_atoms_in_HSE06_angstrom": {"start": {"H289": [-0.79, -0.03, -0.26], "H288": [-1.56, 0.0, -0.32], "Si206": [1.59, -0.21, 0.73], "La245": [-1.27, -0.39, 2.06], "O194": [0.55, -0.24, -2.43], "O147": [1.36, -0.6, 2.35], "O232": [2.4, -1.5, 0.18], "O237": [-1.63, 2.33, -0.55], "O190": [2.8, 1.04, 0.29], "La216": [0.89, 2.78, 0.29], "O267": [-1.16, 2.0, 1.93], "O207": [-1.59, -2.52, 0.58], "Si138": [-0.94, -0.7, -2.93], "O191": [-1.55, -1.88, -2.03], "O201": [-1.82, 0.66, -2.76], "Si213": [-2.47, -2.39, -0.8], "Si215": [-2.22, 2.05, -2.03], "O244": [0.82, 2.45, -2.64], "O200": [-3.63, -1.28, -0.56], "O284": [1.19, 2.76, 2.58], "Si163": [3.85, 1.12, -0.97], "O166": [-3.98, 0.8, 0.97], "O149": [-0.06, 0.74, 4.35], "O128": [-2.78, 0.52, 3.51], "O211": [-0.56, 4.53, 0.59], "Si124": [-4.73, -0.42, 0.23], "O186": [-3.27, -2.02, 3.04], "O270": [2.94, 3.89, 1.22], "O193": [2.16, 4.95, -0.91]}, "top, those over 0.1 Å from the start": {"H289": [0.0, 0.0, 0.0], "H288": [-1.05, -0.1, -0.27], "La245": [-1.4, -0.38, 1.86]}, "end, those over 0.1 Å from the start": {"H289": [0.5, 0.2, 0.08], "H288": [-1.86, -0.59, -0.29], "Si206": [1.78, -0.24, 0.74], "La245": [-1.46, -0.33, 1.89], "O147": [1.28, -0.41, 2.26], "O237": [-1.61, 2.19, -0.47], "La216": [0.9, 2.92, 0.29], "O267": [-1.07, 2.03, 1.93], "O207": [-1.49, -2.49, 0.8], "O191": [-1.51, -1.97, -2.05], "Si213": [-2.32, -2.14, -0.62], "Si215": [-2.21, 1.97, -1.95], "O200": [-3.88, -1.55, -0.53], "O166": [-3.91, 0.65, 1.01], "O128": [-2.74, 0.61, 3.56], "O211": [-0.65, 4.55, 0.52], "O186": [-3.37, -1.89, 3.0], "O270": [3.03, 3.87, 1.17]}}, "run_times": ["r²SCAN relaxation in our DFT code (287 atoms): 182 s on 16 vCPUs (AMD EPYC).", "r²SCAN single point with a search for lower states in our DFT code (287 atoms): 214 s on 32 vCPUs (AMD EPYC).", "sketches of the reaction's routes from a model of springs, 2 runs: 4 to 6 s each on 2 vCPUs (AMD EPYC).", "searches for saddles and their ends with a learned potential, and not DFT, 2 runs (288 atoms): 49 to 55 s each on one shared H100.", "r²SCAN single point in our DFT code, 5 runs (288 atoms): 96 to 191 s each on 16 vCPUs (Intel Xeon).", "r²SCAN relaxation of a reaction's end in our DFT code, 10 runs (288 atoms): 202 to 792 s each on 16 vCPUs (AMD EPYC, AMD EPYC 9755, Intel Xeon).", "search of the reaction's routes with the learned potential PET-MAD, 2 runs (288 atoms): 793 to 817 s each on 16 vCPUs (AMD EPYC).", "r²SCAN elastic band in our DFT code, 3 runs (288 atoms): 814 to 2,873 s each on 32 vCPUs (AMD EPYC, Intel Xeon).", "r²SCAN single point with a search for lower states in our DFT code, 4 runs (286 to 288 atoms): 20 to 31 s each on one H100.", "r²SCAN relaxation of a reaction's end in our DFT code, 3 runs (286 to 288 atoms): 15 to 22 s each on one H100.", "HSE06 relaxation in our DFT code (287 atoms): 473 s on 32 vCPUs (AMD EPYC).", "HSE06 single point with a search for lower states in our DFT code (287 atoms): 79 s on one H200.", "HSE06 relaxation of a reaction's end in our DFT code, 3 runs (286 to 288 atoms): 25 to 33 s each on one H100.", "HSE06 elastic band in our DFT code (288 atoms): 204 s on one H100.", "HSE06 single point with a search for lower states in our DFT code, 4 runs (286 to 288 atoms): 73 to 78 s each on one H100.", "HISS single point with a search for lower states in our DFT code, 4 runs (286 to 288 atoms): 93 to 119 s each on one H100.", "HISS single point with a search for lower states in our DFT code (287 atoms): 97 s on one H200.", "RPBE single point with a search for lower states in our DFT code, 4 runs (286 to 288 atoms): 14 to 17 s each on one H100.", "RPBE single point with a search for lower states in our DFT code (287 atoms): 139 s on 32 vCPUs (Intel Xeon).", "r²SCAN+rVV10 single point with a search for lower states in our DFT code, 4 runs (286 to 288 atoms): 15 to 34 s each on one H100.", "r²SCAN+rVV10 single point with a search for lower states in our DFT code (287 atoms): 145 s on 32 vCPUs (Intel Xeon).", "r²SCAN displacements of hydrogen in our DFT code, 3 runs (288 atoms): 677 to 1,165 s each on 16 vCPUs (AMD EPYC, Intel Xeon)."]}